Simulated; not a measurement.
{"material": "amorphous Sn₆₈Al₁₉Zn₇Ga₆ oxide", "family": "amorphous oxide semiconductors", "design": {"base": "Sn", "second": "Ga", "second_percent": 6, "third": "Zn", "third_percent": 7, "fourth": "Al", "fourth_percent": 19}, "nominal_atomic_percent": {"Al": 6.77, "Ga": 2.14, "O": 64.35, "Sn": 24.24, "Zn": 2.5}, "method": "One cell of this glass, which learned potentials quenched from the melt and DFT then relaxed. One cell's values scatter about the glass's. Springs kept the hot anions from pairing. So fast a quench leaves more disorder than a real glass has, and the composition may really crystallise or unmix. VASP then calculated the cells in r²SCAN+rVV10 at one k-point, without spin. A cell counts as relaxed if no force is over 0.15 eV/Å. A learned potential proposes how the ions follow a strain or a field, and directions in which it slides are pinned. That can leave one cell's modulus a fifth too high. The moduli are Voigt's averages, an upper bound. Neighbours are counted within 1.32 times the cation's usual distance to its three nearest anions, and their means are over the cations. The mean bond length averages each kind of bond's median. The formation energy is from the elements' crystals and molecules, whose runs had their own cutoff and k-meshes, with no correction. The electrons' responses are plain r²SCAN's. The spectrum is of independent electrons on a finer mesh, with the empty bands raised by HSE06's shift. Tauc's line is fitted where α is 30,000 to 200,000 per cm, and no gap is given where it ends well below the cells' lowest transitions. The index is at 633 nm, from ε∞ in a finite field, with that spectrum's dispersion.", "check_against_measurements": {"summary": "Against measurements on dense films and bulk glasses of oxides and oxynitrides, this method's mean error, and its root-mean-square error in a change, were: density 1% low and 5% (45 cases); Young's modulus 18% low and 21% (29 cases); index 1% high and 3% (34 cases); dielectric constant κ 3% low and 37% (76 cases); Tauc gap 13% low and 23% (31 cases, and 1 with no value). Over amorphous materials of all sorts, they were 1% high and 2% for 50 bond lengths, and 1% high and 13% for 53 coordination numbers. No formation energy or thermal conductivity was compared.", "properties": {"density": {"bar": "met", "least_change_taken_as_resolved": "12%"}, "Young's modulus": {"bar": "missed, with an error in a change of 21% (23% among films), against a bar of 11% and 64% for predicting no change", "least_change_taken_as_resolved": "26%"}, "refractive index": {"bar": "missed, with an error in a change of 4.1% among films, against a bar of 3.5% and 19% for predicting no change", "least_change_taken_as_resolved": "7%"}, "dielectric constant κ": {"bar": "missed, with an error in a change of 37% (45% among films), against a bar of 15% and 90% for predicting no change", "least_change_taken_as_resolved": "57%"}, "mean bond length": {"bar": "missed, with an error in a change of 2.7% among films, against a bar of 2% and 22% for predicting no change", "least_change_taken_as_resolved": "4%"}, "mean coordination number": {"bar": "missed, with an error in a change of 13% (15% among films), against a bar of 10% and 69% for predicting no change", "least_change_taken_as_resolved": "17%"}}}, "atoms_in_the_cell": {"Al": 8, "Ga": 2, "O": 67, "Sn": 25, "Zn": 2}, "density_g_per_cm3": 5.905, "youngs_modulus_gpa": 119.403, "mean_coordination": 5.568, "mean_bond_length_angstrom": 2.013, "formation_energy_ev_per_atom": -2.02, "bulk_modulus_gpa": 103.109, "shear_modulus_gpa": 45.678, "failures": [], "structure_from_the_learned_potential": {"cubic_cell_side_angstrom": 10.848, "positions_angstrom": {"Al": [[8.994, 1.289, 3.995], [0.282, 10.777, 2.177], [5.389, 8.695, 7.368], [0.213, 9.88, 4.702], [4.245, 3.54, 1.73], [4.192, 7.542, 10.133], [9.738, 7.606, 6.506], [3.256, 5.061, 9.369]], "Ga": [[9.63, 0.246, 7.329], [6.064, 5.749, 7.718]], "O": [[0.083, 6.292, 10.724], [9.772, 0.228, 0.78], [3.72, 3.375, 8.966], [9.742, 2.902, 3.88], [1.438, 9.809, 3.429], [2.909, 3.226, 2.917], [9.618, 8.557, 10.325], [8.596, 8.807, 2.015], [1.731, 5.301, 8.32], [0.566, 9.132, 1.24], [7.262, 9.521, 4.584], [5.973, 9.941, 1.821], [10.058, 8.516, 4.951], [8.075, 6.233, 0.459], [0.633, 4.833, 4.36], [0.574, 7.023, 6.737], [3.789, 0.011, 2.855], [7.827, 1.035, 2.723], [6.826, 1.209, 0.187], [7.275, 9.731, 10.044], [2.013, 0.143, 10.665], [1.774, 6.749, 2.367], [0.296, 4.305, 1.685], [6.49, 7.332, 3.345], [1.113, 3.134, 10.202], [4.647, 5.98, 8.841], [5.815, 5.556, 5.868], [10.132, 0.046, 3.593], [3.268, 0.905, 5.938], [10.376, 0.63, 9.179], [4.515, 0.271, 9.768], [7.388, 2.966, 5.784], [2.451, 1.123, 8.211], [2.606, 6.63, 10.229], [3.977, 1.98, 0.78], [2.074, 3.315, 6.566], [8.027, 1.29, 8.001], [3.024, 6.027, 5.704], [4.945, 8.414, 5.701], [10.336, 2.001, 6.987], [3.358, 4.505, 0.449], [8.594, 6.608, 5.453], [7.606, 4.675, 3.404], [9.402, 3.505, 9.328], [9.453, 6.862, 8.268], [6.663, 7.53, 7.898], [5.654, 1.853, 7.676], [5.492, 0.604, 4.695], [9.514, 6.571, 2.944], [4.893, 5.266, 3.151], [3.52, 8.972, 0.579], [1.492, 1.642, 4.353], [4.006, 8.199, 3.373], [8.635, 0.633, 5.594], [6.27, 10.211, 7.459], [9.904, 4.579, 6.38], [5.432, 2.734, 2.913], [5.41, 7.095, 0.42], [1.25, 8.848, 8.948], [4.212, 8.623, 8.677], [0.459, 10.508, 6.32], [0.673, 1.616, 1.702], [4.51, 3.13, 5.361], [6.225, 4.25, 0.794], [8.756, 3.144, 0.885], [9.157, 9.242, 7.412], [7.25, 4.516, 8.434]], "Sn": [[8.794, 3.272, 7.403], [1.656, 5.465, 0.911], [3.696, 1.668, 4.072], [1.34, 5.182, 6.241], [2.67, 1.978, 10.078], [9.408, 4.95, 4.38], [8.201, 8.338, 8.915], [6.779, 0.911, 6.18], [2.405, 8.566, 2.211], [6.089, 3.995, 4.511], [6.422, 0.577, 9.159], [0.66, 6.928, 8.827], [1.302, 1.454, 6.377], [9.727, 7.354, 1.117], [7.82, 10.517, 1.187], [3.861, 2.469, 7.171], [7.927, 4.42, 10.395], [6.317, 6.082, 1.785], [0.85, 3.095, 3.14], [10.31, 2.231, 10.829], [0.246, 9.988, 10.235], [8.339, 8.004, 3.952], [4.493, 6.693, 4.68], [5.441, 9.594, 3.831], [4.39, 10.815, 0.909]], "Zn": [[7.078, 2.559, 1.781], [2.931, 10.071, 8.854]]}}, "structure_relaxed_by_dft": {"cubic_cell_side_angstrom": 10.837, "positions_angstrom": {"Al": [[8.979, 1.282, 4.0], [0.277, 10.763, 2.182], [5.386, 8.687, 7.352], [0.217, 9.864, 4.712], [4.254, 3.551, 1.733], [4.174, 7.547, 10.118], [9.722, 7.589, 6.507], [3.257, 5.059, 9.357]], "Ga": [[9.62, 0.243, 7.332], [6.057, 5.738, 7.694]], "O": [[0.078, 6.281, 10.713], [9.764, 0.223, 0.792], [3.726, 3.379, 8.954], [9.731, 2.893, 3.88], [1.434, 9.777, 3.437], [2.909, 3.225, 2.915], [9.619, 8.552, 10.315], [8.567, 8.792, 2.007], [1.723, 5.284, 8.311], [0.565, 9.114, 1.247], [7.246, 9.523, 4.559], [5.946, 9.962, 1.802], [10.033, 8.511, 4.959], [8.067, 6.231, 0.441], [0.635, 4.832, 4.352], [0.578, 7.026, 6.73], [3.76, 0.009, 2.857], [7.817, 1.028, 2.725], [6.893, 1.253, 0.155], [7.276, 9.725, 10.034], [2.036, 0.152, 10.685], [1.774, 6.712, 2.358], [0.272, 4.292, 1.692], [6.48, 7.311, 3.343], [1.119, 3.157, 10.22], [4.638, 5.979, 8.817], [5.814, 5.549, 5.84], [10.124, 0.042, 3.603], [3.271, 0.9, 5.943], [10.384, 0.648, 9.182], [4.528, 0.27, 9.759], [7.381, 2.956, 5.773], [2.438, 1.127, 8.218], [2.597, 6.623, 10.213], [3.986, 1.985, 0.782], [2.071, 3.316, 6.56], [8.028, 1.299, 8.006], [3.019, 6.014, 5.669], [4.94, 8.406, 5.685], [10.328, 2.004, 6.974], [3.36, 4.498, 0.442], [8.578, 6.594, 5.45], [7.599, 4.66, 3.386], [9.404, 3.508, 9.325], [9.443, 6.84, 8.265], [6.658, 7.521, 7.885], [5.645, 1.849, 7.669], [5.479, 0.604, 4.686], [9.505, 6.56, 2.94], [4.876, 5.253, 3.118], [3.501, 8.936, 0.575], [1.491, 1.633, 4.358], [4.003, 8.181, 3.348], [8.623, 0.611, 5.595], [6.269, 10.202, 7.454], [9.894, 4.578, 6.37], [5.425, 2.724, 2.917], [5.422, 7.107, 0.393], [1.255, 8.846, 8.946], [4.205, 8.618, 8.658], [0.462, 10.49, 6.329], [0.681, 1.611, 1.71], [4.502, 3.134, 5.36], [6.206, 4.246, 0.784], [8.755, 3.175, 0.908], [9.146, 9.223, 7.426], [7.241, 4.5, 8.421]], "Sn": [[8.792, 3.271, 7.397], [1.641, 5.429, 0.898], [3.691, 1.668, 4.071], [1.335, 5.181, 6.233], [2.676, 1.995, 10.076], [9.397, 4.941, 4.365], [8.19, 8.31, 8.925], [6.766, 0.909, 6.171], [2.388, 8.535, 2.209], [6.084, 3.983, 4.498], [6.427, 0.585, 9.154], [0.669, 6.924, 8.821], [1.302, 1.453, 6.38], [9.715, 7.346, 1.117], [7.805, 10.512, 1.182], [3.856, 2.473, 7.164], [7.91, 4.407, 10.381], [6.307, 6.084, 1.767], [0.857, 3.092, 3.149], [10.3, 2.241, 0.001], [0.255, 9.986, 10.233], [8.325, 7.997, 3.951], [4.5, 6.687, 4.656], [5.425, 9.592, 3.811], [4.324, 10.793, 0.901]], "Zn": [[7.079, 2.566, 1.794], [2.93, 10.068, 8.821]]}}, "run_times": ["melt and quench on the learned potential PET-MAD-S 1.6 (with VASP's single points, to correct its pressure), 6 runs (98 to 104 atoms): 3,590 to 5,152 s each on 16 vCPUs (AMD EPYC).", "r²SCAN+rVV10 relaxation in VASP, 6 runs (98 to 104 atoms): 527 to 2,749 s each on 16 vCPUs (AMD EPYC, Intel Xeon).", "r²SCAN response to a field in VASP, 4 runs (98 to 101 atoms): 1,043 to 3,062 s each on 16 vCPUs (AMD EPYC, Intel Xeon).", "r²SCAN+rVV10 force constants in VASP, 4 runs (98 to 101 atoms): 1,303 to 2,034 s each on 16 vCPUs (AMD EPYC, Intel Xeon).", "r²SCAN+rVV10 elastic constants in VASP, 6 runs (98 to 104 atoms): 2,291 to 3,660 s each on 16 vCPUs (AMD EPYC, Intel Xeon).", "HSE06 levels in VASP, 4 runs (98 to 101 atoms): 150 to 407 s each on 16 vCPUs (AMD EPYC, Intel Xeon).", "r²SCAN optical spectrum in VASP, 4 runs (98 to 101 atoms): 1,778 to 4,217 s each on 16 vCPUs (AMD EPYC)."]}